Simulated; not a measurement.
{"subject": "Diffusion of one Pt adatom at a B step (with a triangular microfacet) of fcc Co(111)", "series": ["Adatoms at a B step (with a triangular microfacet) of fcc Co(111), in which the adatom changes", "Pt adatoms at a B step (with a triangular microfacet) of metals' close-packed faces, in which the substrate's metal changes"], "substrate": "The cell has Co₉₆ and one adatom, in 10.06 × 11.80 Å at 90°, and is 24.5 Å high. It was cut from the fcc crystal (a = 3.557 Å in RPBE), with close-packed rows along x, and its lowest 48 atoms are held. The slab is the vicinal (3 3 2) face, whose straight steps have no kinks and lie only five or six rows apart. In RPBE the slab's moments of over 0.3 μB are all parallel. The clean slab was relaxed in each semilocal method, also from one random shake, which found nothing lower by over 0.02 eV. No other reconstruction was tried, whatever the real face does.", "method": {"RPBE": "Plane-wave PAW in the DFT code, with a cutoff of 420 eV (the middle of a smooth one), 3 × 3 k-points centred on Γ, Gaussian smearing of 0.15 eV extrapolated to zero, and a dipole correction. Spin is collinear, with a free moment. Each site and saddle is converged to 0.03 eV/Å on DFT's own forces, and each saddle's DFT curvature along its path is negative or nearly zero, unless a doubt says otherwise. Forces had an SCF tolerance of 1e-6 eV an atom, which is looser than the default. Each energy had the default, and the program's search for lower electronic states. In a magnetic slab that search keeps the order of the slab's moments.", "r²SCAN+rVV10": "Converged in the same way at its own lattice constant (-1.5%), with a cutoff of 570 eV. Its points began at RPBE's, and it had no search of its own for other sites or paths.", "search": "The learned potential PET-OMat-S v1.0.0 and then PET-MAD-S v1.6.0, corrected to this case's 113 RPBE points, proposed the structures. From 17 unlike places it found 8 sites and traced 4 paths between sites, and 3 exchanges with one surface atom, of which DFT followed the lowest if it came within about 0.6 eV of the hops. Every energy here is DFT's, but which sites a saddle joins, and the stability of each point in other directions, rest on that corrected potential.", "left_out": "The energies have no zero-point or thermal part, and no spin–orbit coupling. The cell is neutral, and the surface has no defects but those named."}, "known_errors": ["Against 5 measured barriers along steps, r²SCAN+rVV10's median error is 35% (0.27 eV), and against 10 measured Ehrlich–Schwoebel barriers it is 0.15 eV (120% of their mean size), with 0.68 eV the worst. PBEsol's are 39% and 136%, and RPBE's 30% and 98%. Always guessing the median measured value would err by 18% and 0.05 eV (44%), so both miss our marks. It was noticed afterwards that one measured descent probably counts from a trap at the step's brink. Counted so, r²SCAN+rVV10's median error falls to 0.10 eV (85%), which still misses. Real steps have kinks, at which descent can be easier. On flat faces, mostly of metals, r²SCAN+rVV10's barriers have a median error of 26% against 87 measurements, which misses our mark of 20%.", "Against 26 measured adsorption energies of metal atoms, nearly all on metals, r²SCAN+rVV10's median error is 26% (0.53 eV; always guessing the measured median gives 15%), and it binds too strongly in 21. That misses our mark of 10%.", "A harder search from other starts, begun on another potential, was made for 7 random cases of this sort (1 slower one had not ended, and may do worse). It changed none of 27 barriers by over 0.03 eV, and 1 more had a value in only one of the searches. Rearranged structures are only met by chance, and it met one over 0.1 eV below the usual search's lowest in none of those cases.", "In 4 random cases at steps, one more layer with a finer k-mesh and more vacuum changed barriers by a mean of 0.02 eV (4% of their mean size) and at most 0.05 eV, and adsorption energies by a mean of 0.01 eV (1% or less of their mean size) and at most 0.01 eV. It changed one case's Ehrlich–Schwoebel barriers by more, from +0.09 to -0.06 eV by a hop, and from -0.07 to -0.16 by exchange. Wider terraces weren't tried. "], "meanings": "An adsorption energy is from the clean slab and the free atom, and is negative where the atom binds. The terrace's hop runs along the step, between the first and second rows behind the edge's own. A barrier for descending counts from the lowest site at the brink, or from the terrace's if the brink has none. An Ehrlich–Schwoebel barrier is the descent's saddle less that of the terrace's hop. In an exchange the adatom takes the place of an atom of the edge, and pushes it out to the step's foot. Exchange on the terrace and along the foot isn't covered, though on some (100) faces it is the terrace's easier move.", "energies_eV": {"barrier for hopping on the terrace": {"RPBE": 0.122, "r²SCAN+rVV10": 0.064}, "barrier for hopping along the step's foot": {"RPBE": 0.381, "r²SCAN+rVV10": 0.29}, "barrier for descending by a hop": {"RPBE": 0.559, "r²SCAN+rVV10": 0.73}, "Ehrlich–Schwoebel barrier, by a hop": {"RPBE": 0.343, "r²SCAN+rVV10": 0.446}, "barrier for descending by exchange": {"RPBE": 0.06, "r²SCAN+rVV10": 0.022}, "Ehrlich–Schwoebel barrier, by exchange": {"RPBE": -0.156, "r²SCAN+rVV10": -0.262}, "energy at the step's foot, from the terrace": {"RPBE": -0.662, "r²SCAN+rVV10": -0.95}, "adsorption energy at the step's foot": {"RPBE": -5.091, "r²SCAN+rVV10": -6.368}}, "rates_per_second": {"about": "At 25, 100, 250 and 400 °C, for crossing one copy of that saddle from the site that its barrier counts from, by transition-state theory with no tunnelling or recrossing. Every method takes RPBE's prefactors, which treat the adatom alone, on a held slab, as a quantum harmonic oscillator. The prefactors haven't been checked against measurements, and an error of 0.1 eV in a barrier changes a rate 49-fold at 25 °C and 5.6-fold at 400 °C.", "hopping on the terrace": {"prefactor": "1.7e12, 1.7e12, 1.7e12, 1.7e12 (from vibrations of 1.9, 1.9 and 4.1 THz at the site, and 2.2 and 4.1 THz across the saddle)", "RPBE": "1.4e10, 3.7e10, 1.1e11, 2.0e11", "r²SCAN+rVV10": "1.4e11, 2.3e11, 4.0e11, 5.5e11"}, "hopping along the step's foot": {"prefactor": "1.3e12, 1.3e12, 1.3e12, 1.3e12 (from vibrations of 1.8, 2.6 and 3.6 THz at the site, and 3.5 and 3.6 THz across the saddle)", "RPBE": "4.7e5, 9.2e6, 2.8e8, 1.8e9", "r²SCAN+rVV10": "1.6e7, 1.6e8, 2.1e9, 8.7e9"}, "descending by a hop": {"prefactor": "1.3e12, 1.3e12, 1.3e12, 1.3e12 (from vibrations of 1.7, 1.9 and 4.2 THz at the site, and 2.4 and 4.2 THz across the saddle)", "RPBE": "4.7e2, 3.7e4, 5.5e6, 8.6e7", "r²SCAN+rVV10": "6.1e-1, 1.8e2, 1.2e5, 4.5e6"}, "descending by exchange": {"prefactor": "1.7e12, 1.7e12, 1.7e12, 1.7e12 (assumed to be that for hopping on the terrace, so these rates may be tenfold off or more)", "RPBE": "1.6e11, 2.6e11, 4.4e11, 5.9e11", "r²SCAN+rVV10": "7.0e11, 8.3e11, 1.0e12, 1.1e12"}}, "sites_and_saddles_in_RPBE": {"terrace site": {"nearest_neighbours_A": "3 Co at 2.43", "distance_beyond_the_edge's_row_A": -3.57, "height_over_the_edge's_row_A": 1.99, "most_displaced_atom_of_the_slab": "Co, by 0.12 Å", "adatom's_Bader_charge_e": -0.5, "adatom's_Hirshfeld_moment_muB_along_the_top_layer's": 0.65, "change_in_the_work_function_eV": -0.13, "atoms_around_the_adatom_A": "Pt 0.00 0.00 0.00; Co -1.33 -0.40 -1.99; Co 1.33 -0.40 -1.99; Co 0.00 1.85 -1.57; Co 0.00 -2.50 -2.39; Co -2.52 1.77 -1.64; Co 2.53 1.77 -1.64; Co 0.00 0.71 -3.83"}, "saddle on the terrace": {"energy_over_the_terrace_site_eV": 0.122, "nearest_neighbours_A": "2 Co at 2.40, 1 Co at 2.62", "distance_beyond_the_edge's_row_A": -3.07, "height_over_the_edge's_row_A": 2.0, "most_displaced_atom_of_the_slab": "Co, by 0.16 Å", "adatom's_Bader_charge_e": -0.51, "adatom's_Hirshfeld_moment_muB_along_the_top_layer's": 0.63, "change_in_the_work_function_eV": -0.12, "adatom's_rough_share_of_the_motion_along_the_path": 0.81, "atoms_around_the_adatom_A": "Pt 0.00 0.00 0.00; Co 0.49 -0.93 -2.15; Co -0.90 1.39 -1.73; Co 1.66 1.24 -1.60; Co -2.05 -0.84 -2.03; Co 0.43 3.41 -1.43; Co 2.98 -0.85 -2.12; Co -0.82 -3.00 -2.50; Co -3.37 1.30 -1.75; Co -0.82 0.23 -3.94"}, "site at the brink": {"energy_over_the_terrace_site_eV": -0.094, "nearest_neighbours_A": "2 Co at 2.43, 1 Co at 2.47", "distance_beyond_the_edge's_row_A": -0.54, "height_over_the_edge's_row_A": 2.0, "most_displaced_atom_of_the_slab": "Co, by 0.09 Å", "adatom's_Bader_charge_e": -0.54, "adatom's_Hirshfeld_moment_muB_along_the_top_layer's": 0.58, "change_in_the_work_function_eV": -0.01, "atoms_around_the_adatom_A": "Pt 0.00 0.00 0.00; Co -1.33 0.90 -1.82; Co 1.33 0.90 -1.82; Co 0.00 -1.25 -2.13; Co -2.52 -1.22 -2.18; Co 2.52 -1.22 -2.18; Co 0.00 2.04 -3.61"}, "saddle of the descent by a hop": {"energy_over_the_terrace_site_eV": 0.465, "nearest_neighbours_A": "2 Co at 2.35", "distance_beyond_the_edge's_row_A": 1.2, "height_over_the_edge's_row_A": 1.58, "most_displaced_atom_of_the_slab": "Co, by 0.10 Å", "adatom's_Bader_charge_e": -0.49, "adatom's_Hirshfeld_moment_muB_along_the_top_layer's": 0.66, "change_in_the_work_function_eV": 0.15, "adatom's_rough_share_of_the_motion_along_the_path": 0.98, "atoms_around_the_adatom_A": "Pt 0.00 0.00 0.00; Co 1.34 -0.88 -1.71; Co -1.34 -0.88 -1.71; Co 0.00 0.25 -3.49; Co 0.00 -2.97 -2.07; Co 1.26 2.40 -3.19; Co -1.26 2.40 -3.19"}, "saddle of the descent by exchange": {"energy_over_the_terrace_site_eV": -0.034, "nearest_neighbours_A": "1 Co at 2.39, 1 Co at 2.45, 1 Co at 2.54, 1 Co at 2.87", "distance_beyond_the_edge's_row_A": -0.79, "height_over_the_edge's_row_A": 1.76, "most_displaced_atom_of_the_slab": "Co, by 0.64 Å", "adatom's_Bader_charge_e": -0.58, "adatom's_Hirshfeld_moment_muB_along_the_top_layer's": 0.59, "change_in_the_work_function_eV": -0.03, "adatom's_rough_share_of_the_motion_along_the_path": 0.27, "atoms_around_the_adatom_A": "Pt 0.00 0.00 0.00; Co 0.26 1.72 -1.64; Co -1.10 -1.09 -1.90; Co 1.45 -0.99 -1.83; Co -2.21 1.02 -1.51; Co 2.72 1.10 -1.57; Co 0.21 0.13 -3.68; Co 0.21 -3.16 -2.30; Co -3.59 -1.01 -1.93"}, "site at the step's foot": {"energy_over_the_terrace_site_eV": -0.662, "nearest_neighbours_A": "2 Co at 2.54, 1 Co at 2.55, 1 Co at 2.56, 1 Co at 2.57", "distance_beyond_the_edge's_row_A": 2.25, "height_over_the_edge's_row_A": 0.15, "most_displaced_atom_of_the_slab": "Co, by 0.08 Å", "adatom's_Bader_charge_e": -0.59, "adatom's_Hirshfeld_moment_muB_along_the_top_layer's": 0.51, "change_in_the_work_function_eV": 0.02, "atoms_around_the_adatom_A": "Pt 0.00 0.00 0.00; Co -1.29 -2.13 -0.50; Co 1.29 -2.13 -0.50; Co 0.00 -1.04 -2.32; Co -1.27 1.12 -1.92; Co 1.28 1.12 -1.92; Co -2.53 -1.03 -2.30; Co 2.54 -1.03 -2.30; Co 0.01 3.25 -1.58"}, "saddle along the step's foot": {"energy_over_the_terrace_site_eV": -0.281, "nearest_neighbours_A": "1 Co at 2.38, 1 Co at 2.40, 2 Co at 2.68", "distance_beyond_the_edge's_row_A": 2.17, "height_over_the_edge's_row_A": 0.11, "most_displaced_atom_of_the_slab": "Co, by 0.23 Å", "adatom's_Bader_charge_e": -0.54, "adatom's_Hirshfeld_moment_muB_along_the_top_layer's": 0.52, "change_in_the_work_function_eV": 0.01, "adatom's_rough_share_of_the_motion_along_the_path": 0.87, "atoms_around_the_adatom_A": "Pt 0.00 0.00 0.00; Co 0.00 -2.34 -0.44; Co 0.00 1.30 -2.01; Co -1.25 -0.93 -2.17; Co 1.25 -0.93 -2.17; Co 2.50 -2.08 -0.43; Co -2.50 -2.08 -0.43; Co -2.51 1.19 -1.88; Co 2.51 1.19 -1.88; Co 1.27 3.34 -1.55; Co -1.27 3.34 -1.55; Co 0.00 -3.14 -2.64; Co 0.00 0.10 -4.15"}}, "clean_surface": {"work_function_eV": {"RPBE": 4.58, "r²SCAN+rVV10": 4.95}, "largest_Hirshfeld_moment_of_an_atom_muB": {"RPBE": 1.91, "r²SCAN+rVV10": 1.96}}, "free_atom": {"moment_muB": {"RPBE": 2.0, "r²SCAN+rVV10": 2.0}}, "run_times": ["r²SCAN+rVV10 relaxation of a bulk metal in the DFT code (1 atoms): 13 s on 8 vCPUs (AMD EPYC).", "r²SCAN+rVV10 relaxation of a clean slab (96 atoms): 3,658 s on 16 vCPUs (Intel Xeon).", "RPBE relaxation of a bulk metal in the DFT code (1 atoms): 6 s on 8 vCPUs (AMD EPYC).", "RPBE relaxation of a clean slab, 2 runs (96 atoms): 119 to 541 s each on 16 vCPUs (Intel Xeon).", "search for sites and paths on the learned potential PET-OMat-S v1.0.0 (97 atoms): 197 s on 8 vCPUs (Intel Xeon).", "RPBE single points that steer the search in the DFT code, 9 runs (97 atoms): 13 to 29 s each on one H100.", "search for sites and paths on the learned potential PET-OMat-S v1.0.0, corrected to the DFT points so far, 3 runs (97 atoms): 267 to 979 s each on 8 vCPUs (AMD EPYC, Intel Xeon).", "RPBE points that settle a minimum, and its search for lower states, in the DFT code, 6 runs (97 atoms): 59 to 104 s each on one H100.", "RPBE points that settle a saddle, and its search for lower states, in the DFT code, 9 runs (97 atoms): 46 to 251 s each on one H100.", "search for sites and paths on the learned potential PET-MAD-S v1.6.0, corrected to the DFT points so far, 3 runs (97 atoms): 442 to 1,050 s each on 8 vCPUs (AMD EPYC, Intel Xeon).", "RPBE single point of a clean slab, with the search for lower states, in the DFT code (96 atoms): 394 s on 16 vCPUs (AMD EPYC).", "RPBE states of a free atom in the DFT code (1 atoms): 24 s on 8 vCPUs (AMD EPYC).", "RPBE single points for the adatom's vibrations in the DFT code, 6 runs (97 atoms): 37 to 65 s each on one H100.", "r²SCAN+rVV10 single point of a clean slab, with the search for lower states, in the DFT code (96 atoms): 2,205 s on 16 vCPUs (Intel Xeon).", "r²SCAN+rVV10 states of a free atom in the DFT code (1 atoms): 323 s on 8 vCPUs (AMD EPYC).", "r²SCAN+rVV10 points that settle a minimum, and its search for lower states, in the DFT code, 3 runs (97 atoms): 145 to 231 s each on one H100.", "r²SCAN+rVV10 points that settle a saddle, and its search for lower states, in the DFT code, 4 runs (97 atoms): 254 to 475 s each on one H100."]}